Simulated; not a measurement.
{"formula": "Y2NiRu", "space_group": "P4/mmm", "property": "magnetic moments under pressure", "method": {"name": "r²SCAN, from cells of slightly less and more volume with the shape and atoms relaxed, at 0 K", "program": "dft", "known_error": "In our tests of r²SCAN on three strongly magnetic metals, the net moment's fall with pressure was within 12% of the measured one in two of them, but three times too small in YFe₂, and in 29 crystals whose d ln m/d ln V was 1 or more, another meta-GGA found no magnetic order in half, and typically differed by a factor of two in the rest."}, "caution": "The crystal's structure or ground state is in some doubt; see the notes after the results.", "values": {"log_moment_slope_with_log_volume": 4.71, "hydrostatic_bulk_modulus_GPa": 101}, "structure": {"cell": {"a": 4.776, "c": 3.412}, "sites": [["Y", "2e", 0, 0.5, 0.5], ["Ni", "1a", 0, 0, 0], ["Ru", "1c", 0.5, 0.5, 0]], "relaxed_in": "r²SCAN", "starting_structure": "a calculated one from the Open Quantum Materials Database"}, "ground_state": {"method": "r²SCAN", "program": "dft", "energy_above_hull_meV_per_atom": 19, "magnetic_order": "antiferromagnetic"}, "notes_on_the_results": {"notes": ["With 2% less and more volume (steps of 0.02 in ln V), and the shape and atoms relaxed, in the same magnetic order, the pressure changes by +2.10 and −1.94 GPa, which is a bulk modulus of 101 GPa. Each 1% of volume changes a by 0.34% and c by 0.31%.", "The integral of the spin density's size, which is 0.26 μB per atom, changes by −9.86% when squeezed and by +8.99% when stretched, so d ln m/d ln V is 4.71.", "The remaining notes are on the crystal's structure and ground state.", "The crystal lies 19 meV per atom above another structure of this formula, one from OQMD in space group P4/mmm too but with its atoms arranged differently.", "DFT often gives a metal weak moments that the real one lacks, so this one's may not be real."]}, "run_times": {"this_property": ["r²SCAN relaxation in a fixed cell, 5 runs (8 atoms, 576 k-points, spin-polarised, 1 step): 8 to 23 s each on 16 vCPUs, summing to 68 s."]}}